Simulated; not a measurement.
{"formula": "Sc4AlC2Sb", "space_group": "P-6m2", "property": "optical response and colour of a metal", "method": {"name": "r²SCAN", "program": "dft", "known_error": "In our tests on 21 metals, its reflectance near 633 nm missed the measured one by 4 percentage points in the median, but by 19 to 28 in copper, TiN and AuAl₂, and in an earlier test by 38 in VN."}, "notes": ["The spectrum is that of independent particles, without local fields or spin–orbit coupling. The free electrons' damping isn't calculated, but taken as 0.1 eV. The transitions between bands are smeared by 0.1 eV, and their lifetimes, which would smooth peaks and dips, are left out.", "A reflectance is a flat surface's at normal incidence, and the colour is that of its mirror reflection in daylight. They and ε are means over polarisations. The film is free-standing and has that mean ε, and the sunlight is AM1.5G. The sphere is far smaller than the wavelength, and a value for a range is a mean over photon energy. The dip is the lowest clear local minimum from 390 to 750 nm, and its place is only rough.", "The lowest plasmon is taken as the first energy at which ε₁ rises through zero with an ε₂ under 2, or under 5 if that zero is sharp. The strongest peak of energy loss can lie far higher. Over 8 eV ε₁ often grazes zero, so the plasmon can be many eV wide, and another zero could have counted. Its energy hasn't been tested against measurement."], "structure": {"cell": {"a": 3.358, "c": 14.606}, "sites": [["Sc", "2g", 0, 0, 0.3339], ["Sc", "2h", "1/3", "2/3", 0.167], ["Al", "1a", 0, 0, 0], ["C", "2i", "2/3", "1/3", 0.2544], ["Sb", "1d", "1/3", "2/3", 0.5]], "relaxed_in": "r²SCAN", "starting_structure": "a calculated one from the Open Quantum Materials Database"}, "values": {"unscreened_plasma_energy_of_free_electrons_eV": 4.4, "least_unscreened_plasma_energy_over_polarisations_eV": 0.45, "polarisation_of_plasmon_and_onset": "across c", "lowest_plasmon_eV": 13.97, "interband_onset_eV": null, "reflectance_percent": {"450 nm": 40, "550 nm": 49, "633 nm": 54, "650 nm": 55}, "permittivity_at_633_nm": {"ε1": -2.3, "ε2": 13}, "dip_in_reflectance": {"wavelength_nm": 410, "reflectance_percent": 35}, "interband_ε2": {"0.5 eV": 14, "0.75 eV": 34, "1 eV": 28, "1.25 eV": 17, "1.5 eV": 16, "2 eV": 13, "3 eV": 7.9, "5 eV": 8.4}, "plasmonic_quality_−ε1/ε2_at_633_nm": 0.17, "colour_CIELAB": {"L*": 76, "a*": 0, "b*": 10, "C*": 10}, "sunlight_absorbed_by_an_opaque_piece_percent": 46, "daylight_through_a_10_nm_film_percent": 39, "width_of_hyperbolic_range_eV": 0.31, "absorption_of_a_small_sphere_in_water_um2_per_um3": {"400 to 700 nm": 21, "700 to 1350 nm": 5.5}, "mean_interband_ε2_from_800_to_2500_nm": 23}, "ground_state": {"method": "r²SCAN", "program": "dft", "energy_above_hull_meV_per_atom": 104, "magnetic_order": "none"}, "notes_on_the_results": {"notes": ["The free electrons' plasma energy is 4.40 eV (5.4 across c and 0.5 along c). The plasmon is given for light polarised across c, where the crystal conducts best. That polarisation's ε₁ first rises through zero at 2.90 eV, but with an ε₂ of 8.3 that is too damped to count as a plasmon. The lowest zero that is sharp, or has little loss, is the plasmon at 13.97 eV.", "Up to 8 eV, the mean ε₂ of the transitions between bands has local peaks of 46 at 0.8 eV and 11 at 4.0 eV. For light polarised across c, the ε₂ of the transitions between bands is already over 1 at 0.3 eV, the lowest energy that is looked at, so no onset is given. A clear window, in which it stays under 1 just above the plasmon, is looked for only where the plasmon lies under 5 eV.", "At 633 nm, by axis, ε is −7.4 + 13i across c and 7.9 + 14i along c. Depending on the polarisation, it reflects 61% across c and 42% along c, a contrast of 19 points.", "Between 0.5 and 5 eV, a small sphere of it in water absorbs with its most prominent peak at 3.64 eV, where its cross-section for each volume is 36 μm² per μm³ and ε is −0.19 + 7.3i for the polarisation that absorbs most. By 5 eV that cross-section has risen further, to 62. The sphere's plasmon needs ε₁ near −3.5 and a small ε₂.", "From 0.3 eV, the lowest energy that is looked at, to 0.61 eV the crystal is hyperbolic: ε₁ is negative for one polarisation and positive for another, and in both larger in size than ε₂. The loss matters least at 0.30 eV, where ε is −264 + 110i across c and 29 + 13i along c. Its upper end is set by the negative ε₁, and just beyond it ε is −29 + 30i across c."]}, "run_times": {"this_property": ["r²SCAN single point with independent-particle optics (8 atoms, 507 k-points, 100 bands, k·p interpolation between the k-points): 73 s on 4 vCPUs (AMD EPYC)."]}}